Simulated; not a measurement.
{"title": "Self-diffusion of Al in NiAl, by Al vacancies", "series": ["Guests in NiAl, on the Al site"], "method": "Plane-wave PAW DFT in our DFT code, in a neutral periodic cell of the ideal crystal, of fixed size, at 0 K, with no zero-point energy or spin–orbit coupling. The learned potential PET-OMat-S 1.0 proposed starting structures, and gives none of the values. r²SCAN relaxed them with quicker settings: a 2×2×2 k-mesh, a smearing of 0.2 eV, coarser grids, larger cores for a host's late metals, and plane waves that fade out around 390 eV. r²SCAN's energies are single points at those structures, on a 6×6×6 mesh (interpolated from a coarser one) with that cutoff at 510 eV and a search for lower electronic and magnetic states, and are extrapolated from a smearing of 0.1 eV to none. PBEsol, RPBE and optB86b-vdW gave single points on the coarse mesh, with spin only where r²SCAN has moments and with those structures stretched to each one's own lattice, and take r²SCAN's correction for the mesh.", "search": "The potential found 9 forms and tried 54 paths between them. r²SCAN then made 16 relaxations, screened the saddles that could matter by single points, and made 3 climbing-image elastic bands, from bent starts. No saddle's vibrations were calculated. The search allows one vacancy, within 5.2 Å of the guest, and at most one host atom on a wrong site, so it leaves out clusters of vacancies. This is diffusion through the perfect lattice, while in a real film grain boundaries are often much faster.", "definitions": "The guest is one marked atom of the host's. The migration barrier is the highest saddle of the lowest path found on which the guest can travel without end, over the defect's lowest form. The activation energy also has the cost of making the vacancy. A removed host atom goes to a reservoir at either of two limits. Each is where the host meets that pure element (face-centred cubic Ni; face-centred cubic Al) or, if that comes first, where the other element's vacancies cost nothing. Each method has its own limits, which are named as in r²SCAN. These are outer bounds, which ignore antisites, the host's other compounds and any that the guest would form. A relaxation volume is by how much the defect would swell a free crystal, and directions are on the conventional cell's three axes.", "known_errors": "Against measurements, the main method's activation energies with equilibrium vacancies, taken at a pure element's chemical potential or midway between the two and not at these records' narrower limits, were 51% off on average (2.25 eV, and at worst 101% too high, for Mo in MoSi₂) for 10 cases in TiC, ZrC, NbC, NiAl, MoSi₂, TiSi₂, CoSi₂ and TiN, and 9 were too high. That misses our mark for the values. The other functionals erred alike. The cell's size and the search's limits explain a part. The rest, which wasn't tested, is probably that real samples are off stoichiometry, and diffuse by clusters of defects or along boundaries. So diffusion in a real film may be many decades faster. The barrier wasn't checked apart from the other terms. In tests, a final mesh 1.6 times as dense moved 9 barriers by 0.01 eV on average (0.4% of their size, and 0.03 eV at most), and 21 vacancies' formation energies by 0.03 eV on average (1.4% of their size, and 0.13 eV at most). Cells of twice the size moved 14 barriers by 0.09 eV on average (3.0% of their size, and 0.39 eV at most), and 12 vacancies' formation energies by 0.07 eV on average (2.3% of their size, and 0.29 eV at most). VASP in our DFT code's place moved 7 barriers by 0.01 eV on average (0.3% of their size, and 0.02 eV at most), and 4 vacancies' formation energies by 0.01 eV on average (0.3% of their size, and 0.02 eV at most). The search can miss a lower path or form. Of 53 routes that a test searched again, twice as hard and with other potentials, 4 ended with a saddle or a resting form over 0.1 eV lower, and 2 with one that much higher, by up to 23% of the barrier. ", "doubts": ["Some of these results are doubtful; see the notes after them."], "host": {"name": "NiAl", "structure": "CsCl type", "space_group": "Pm-3m (221)", "r²SCAN lattice constants, Å": [2.864, 2.864, 2.864], "r²SCAN bulk modulus, GPa": 176, "supercell": "108 sites, at least 12.15 Å from their images", "formation energy, eV per atom": {"r²SCAN": -0.67, "PBEsol": -0.67, "RPBE": -0.64, "optB86b-vdW": -0.66}, "r²SCAN mean Bader charges, e": {"Ni": -1.94, "Al": 1.94}, "r²SCAN chemical potentials, in eV from the pure elements'": {"Ni-rich": {"Ni": 0.0, "Al": -1.34}, "Al-rich (where Ni vacancies cost nothing)": {"Ni": -1.06, "Al": -0.29}}}, "values": {"migration barrier, eV": {"r²SCAN": 2.04, "PBEsol": 1.95, "RPBE": 1.69, "optB86b-vdW": 1.77}, "vacancy's formation energy, eV": {"against pure Al": {"r²SCAN": 2.3, "PBEsol": 2.22, "RPBE": 2.08, "optB86b-vdW": 2.13}, "Ni-rich": {"r²SCAN": 0.96, "PBEsol": 0.88, "RPBE": 0.81, "optB86b-vdW": 0.82}, "Al-rich (where Ni vacancies cost nothing)": {"r²SCAN": 2.01, "PBEsol": 2.0, "RPBE": 1.86, "optB86b-vdW": 1.88}}, "activation energy with equilibrium vacancies, eV": {"Ni-rich": {"r²SCAN": 3.0, "PBEsol": 2.83, "RPBE": 2.51, "optB86b-vdW": 2.58}, "Al-rich (where Ni vacancies cost nothing)": {"r²SCAN": 4.06, "PBEsol": 3.95, "RPBE": 3.55, "optB86b-vdW": 3.65}}, "the lone vacancy": "It rebuilds itself, which gains 0.47 eV in r²SCAN with the quicker settings. Empty or shared site: Ni. An atom of Ni stands on a site of Al.", "directions": "That barrier is for travel in all three dimensions.", "agreement": "r²SCAN, PBEsol, RPBE and optB86b-vdW put the migration barrier from 1.69 to 2.04 eV, a spread of 17% of r²SCAN's value."}, "rates": {"about": "Each is log₁₀ of a rate in s⁻¹, as ν exp(−E/kT) with that functional's energy. ν is 6 THz, the frequency in a sine-shaped well of the limiting hop's r²SCAN height, length and mass. That leaves out the entropy and the number of equivalent hops, which can add two or more decades, and an error of 0.1 eV is 0.75 decades at 400 °C.", "one vacancy's passages over the highest saddle": {"100 °C": {"r²SCAN": -14.8, "PBEsol": -13.6, "RPBE": -10.1, "optB86b-vdW": -11.1}, "400 °C": {"r²SCAN": -2.5, "PBEsol": -1.8, "RPBE": 0.1, "optB86b-vdW": -0.5}, "800 °C": {"r²SCAN": 3.2, "PBEsol": 3.6, "RPBE": 4.8, "optB86b-vdW": 4.5}}}, "the lowest form, in r²SCAN": {"form": "The guest is on a site of Al, 0.17 Å from its centre. Empty or shared site: Ni (2.3 Å from the guest). An atom of Ni (2.7 Å from the guest) stands on a site of Al.", "guest's nearest atoms' distances, Å": {"Ni": [2.45, 2.45, 2.46, 2.52, 2.53, 2.53, 2.6, 2.65], "Al": [2.79, 2.79, 2.93, 2.93, 3.02]}, "guest's Bader charge, e": 1.82, "guest's Bader volume, Å³": 6.6, "guest's moment, μB": 0.0, "relaxation volume, Å³": -6.5, "atoms around the guest (x y z from it, Å)": "Ni -1.40 1.56 1.25; Ni 1.56 -1.40 1.25; Ni 1.49 1.49 1.27; Ni -1.37 -1.37 -1.61; Ni -1.36 1.46 -1.56; Ni 1.46 -1.36 -1.56; Ni 1.47 1.47 -1.57; Ni -0.01 -0.01 2.65; Al -2.79 0.03 -0.14; Al 0.03 -2.79 -0.14; Al 0.06 2.92 -0.16; Al 2.92 0.06 -0.16; Al 0.06 0.06 -3.02"}, "the highest saddle, in r²SCAN": {"on a hop in which": "an atom of Al moves 2.8 Å", "that atom's nearest atoms' distances, Å": {"Ni": [2.27, 2.28, 2.28, 2.29]}, "guest's nearest atoms' distances, Å": {"Ni": [2.45, 2.45, 2.46, 2.46, 2.5, 2.5, 2.51, 2.51], "Al": [2.82, 2.87, 2.89, 2.9, 2.9]}, "guest's Bader charge, e": 1.92, "guest's Bader volume, Å³": 5.7, "guest's moment, μB": 0.0, "relaxation volume, Å³": -0.2, "atoms around the guest (x y z from it, Å)": "Ni -1.41 -1.42 -1.41; Ni -1.41 1.42 -1.41; Ni -1.21 -1.60 1.41; Ni -1.24 1.60 1.41; Ni 1.47 1.45 1.41; Ni 1.48 -1.45 1.41; Ni 1.47 1.41 -1.46; Ni 1.47 -1.41 -1.46; Al 0.00 0.00 2.82; Al 0.01 0.00 -2.87; Al 2.89 0.00 -0.02; Al 0.06 2.89 -0.06; Al 0.07 -2.90 -0.07; Al -2.86 -0.02 1.41"}, "path": {"about": "Energies here are r²SCAN's with the quicker settings, over form A, which is the lowest with the final ones. These hops can be repeated without end, and each round advances the guest by 1.65 Å along [1 -1 -1] on average.", "forms": {"A": {"energy, eV": 0.0, "form": "The guest is on a site of Al, 0.17 Å from its centre. Empty or shared site: Ni (2.3 Å from the guest). An atom of Ni (2.7 Å from the guest) stands on a site of Al."}, "B": {"energy, eV": 0.47, "form": "The guest is on a site of Al, 0.03 Å from its centre. Empty site: Al (2.8 Å from the guest)."}, "C": {"energy, eV": 0.47, "form": "The guest is on a site of Al, 0.01 Å from its centre. Empty site: Al (4.0 Å from the guest)."}}, "hops": [{"from": "A", "to": "B", "in which": "an atom of Ni moves 2.36 Å", "top, eV": 1.01}, {"from": "B", "to": "C", "in which": "an atom of Al moves 2.8 Å", "top, eV": 2.04}, {"from": "C", "to": "B", "in which": "an atom of Al moves 2.8 Å", "top, eV": 2.04}, {"from": "B", "to": "B", "in which": "the guest moves 2.81 Å", "top, eV": 2.02}, {"from": "B", "to": "A", "in which": "an atom of Ni moves 2.36 Å", "top, eV": 1.01}]}, "notes_on_the_results": {"doubts": ["A host atom's hop limits the path, and atoms can take wrong sites well under its top. Cycles with two host atoms on wrong sites weren't tried, so the barrier is an upper bound."]}, "run_times": ["r²SCAN relaxation of the perfect supercell, in our DFT code (108 atoms): 32 s on 16 vCPUs (AMD EPYC).", "r²SCAN single points at the full cutoff, on the fine mesh with a search for lower electronic states, and on the coarse mesh, in our DFT code, 5 runs (107 to 108 atoms): 1,017 to 1,623 s each on 16 vCPUs (AMD EPYC).", "single points in PBEsol, RPBE, optB86b-vdW, in our DFT code, 3 runs (107 to 108 atoms): 93 to 278 s each on 8 vCPUs (AMD EPYC).", "relaxations of a reference crystal or molecule in each functional, in our DFT code, 6 runs (1 to 4 atoms): 4 to 18 s each on 8 vCPUs (AMD EPYC).", "a search for forms and paths with the learned potential PET-OMat-S 1.0, which only proposes structures (107 atoms): 419 s on 8 vCPUs (AMD EPYC).", "a stretch of the search for the lowest path, which is many r²SCAN relaxations and elastic bands, in our DFT code (107 atoms): 480 s on 16 vCPUs (AMD EPYC).", "a search for single sites' forms with the learned potential PET-OMat-S 1.0, which only proposes structures (107 atoms): 195 s on 4 vCPUs (AMD EPYC).", "r²SCAN relaxations of one site, in our DFT code (107 atoms): 54 s on 8 vCPUs (AMD EPYC)."]}